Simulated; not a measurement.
{"formula": "TiS3", "space_group": "P2_1/m", "property": "the gap in a hybrid that is tuned to an exact condition in this crystal", "method": {"name": "an optimally tuned hybrid, starting from the crystal as relaxed in r²SCAN+rVV10", "program": "Our DFT code; Quantum ESPRESSO 7.5 and the patched development version 8.0dev_s227 for the tuning; Wannier90 4.0.3", "run_in": "an optimally tuned hybrid", "in_general": "It is a PBE-based variant of Wing et al.'s hybrid (arXiv:2012.03278). Exact exchange has a share 1/ε∞ at long range. At short range it is tuned until removing an electron from a valence Wannier function costs its level's depth. Elements beyond Ni bring spin–orbit coupling. On 16 simple solids' measured cells, ours missed measured gaps by 0.13 eV on average, 0.4 at worst, allowing for omitted zero-point motion. Quantum ESPRESSO gives the energies, Wannier90 the function, pydefect the images' term and our DFT code the bands. Our own scripts find the share and the function's level and spread, and take spin–orbit coupling and off-mesh edges from a simpler hybrid.", "caveats": ["With r²SCAN's permittivity in place of a hybrid's, this version's gaps lay 0.1 eV under the published method's on average in 16 solids, and 0.3 eV under at most."]}, "notes": ["The crystal as relaxed in r²SCAN+rVV10 was calculated, with no atom moved, in a hybrid based on PBE whose share of exact exchange changes smoothly with the distance between electrons, from one value to another, and is half-way at 1.3 Å. That distance, set by a range parameter of 0.2 per bohr, is held fixed. Quantum ESPRESSO and Wannier90 tuned the share, and our DFT code gave the bands.", "The share at short range was tuned on a Wannier function of the topmost isolated valence bands (8 per formula unit), the one whose mean level was highest in a first trial. Its centre is at S, and its spread is 2.42 Å²."], "caution": "Some of these results are doubtful; see the notes after them.", "structure": {"cell": {"a": 4.996, "b": 3.402, "c": 8.818, "beta": 97.44}, "sites": [["Ti", "2e", 0.2155, 0.25, 0.3476], ["S", "2e", 0.0293, 0.25, 0.822], ["S", "2e", 0.6227, 0.25, 0.8254], ["S", "2e", 0.7381, 0.25, 0.4498]], "relaxed_in": "r²SCAN+rVV10", "starting_structure": "a measured one from the Crystallography Open Database"}, "values": {"band_gap_by_the_optimally_tuned_hybrid_in_eV": 1.03, "excess_of_the_least_direct_gap_over_the_band_gap_by_the_optimally_tuned_hybrid_in_eV": 0.02, "tuned_share_of_exact_exchange_at_short_range_in_%": 18.5, "spread_of_the_Wannier_function_that_it's_tuned_on_in_Å²": 2.42}, "notes_on_the_results": {"notes": ["At long range the share is 10.3%, the inverse of the electronic permittivity, which by perturbation theory in r²SCAN is 9.71, the mean of the principal values 6.45, 9.80 and 12.88. One share is a rough description of screening that differs so much by direction.", "In exact theory, taking an electron out of the highest filled level costs just that level's depth. A solid's bands are too spread out to show whether a hybrid obeys this, so it is asked of the function. In a cell of 48 atoms, with 0.23 eV added for the hole's periodic images, taking the electron out cost 0.01 eV more than the depth at a share of 18%, and 0.11 eV less than the depth at a share of 24%. A straight line through those gives the tuned share, 18.5%. An error of a tenth in the images' term would move that by 1.1 points.", "Band gap in the tuned hybrid, without spin–orbit coupling: 1.03 eV, indirect, from Γ to the zone-boundary point k = (0, 0, 0.5). The least direct gap is 1.05 eV, at the zone-boundary point k = (0, 0, 0.5). Here k is in the reciprocal axes of the conventional cell."]}, "run_times": {"this_calculation": ["Our DFT code, r²SCAN DFPT permittivity and Born charges with their ground state (8 atoms, 288 k-points, 1,152-point k-mesh for the field's response in a reduced basis): 3.0 min on 16 vCPUs (Intel Xeon).", "pydefect, image-charge correction: 2 s on 4 vCPUs (AMD EPYC).", "Our DFT code, PBE-based global hybrid single point (8 atoms, 120 k-points): 32 s on 16 vCPUs (AMD EPYC).", "Our DFT code, PBE-based global hybrid single point with band energies (8 atoms, 120 k-points, bands at 2 k-points): 37 s on 16 vCPUs (AMD EPYC).", "Our DFT code, range-separated hybrid single point (8 atoms, 120 k-points): 28 s on 16 vCPUs (AMD EPYC)."]}}